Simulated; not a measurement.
{"formula": "In2Sn2Se5", "space_group": "C2/m", "property": "phonon spectrum", "method": {"name": "harmonic phonons by finite displacements in r²SCAN+rVV10", "program": "Our DFT code for the forces and phonopy 4.13 for the interpolation, with our own scripts for the force constants and sums", "known_error": "In our tests of r²SCAN, 11 of 136 crystals with a measured structure had an imaginary mode, and in 7 crystals whose lowest mode was at 20i to 73i cm⁻¹, VASP's lay within 9 cm⁻¹ of it."}, "notes": ["The force constants are from frozen waves at 6 distinct wavevectors, on a superlattice that is at least 8 Å across. The softest waves were calculated again with more k-points.", "The electrons are smeared by 0.15 eV, which weakens any anomaly that comes from the Fermi surface.", "The k-points can move a metal's low modes far: in our tests a denser mesh raised one by half in one metal, and made a large imaginary one real in another.", "Wavevectors q are in the reciprocal axes of the conventional cell.", "The values leave out spin–orbit coupling."], "caution": "Some of these results are doubtful; see the notes after them.", "structure": {"cell": {"a": 18.473, "b": 4.16, "c": 6.776, "beta": 95.72}, "sites": [["In", "4i", 0.1352, 0, 0.8909], ["Sn", "4i", 0.4403, 0, 0.6651], ["Se", "2a", 0, 0, 0], ["Se", "4i", 0.1454, 0, 0.5214], ["Se", "4i", 0.3218, 0, 0.8949]], "relaxed_in": "r²SCAN+rVV10", "starting_structure": "a calculated one from the Alexandria database"}, "values": {"has_imaginary_modes": null, "highest_frequency_cm-1": 245, "optical_frequencies_at_gamma_cm-1": [33, 39, 40, 41, 47, 50, 52, 57, 77, 90, 114, 114, 120, 121, 138, 153, 178, 179, 181, 194, 196, 199, 230, 234], "frequencies_at_zone_boundary_cm-1": {"q = (0, 0, 1/2)": [13, 24, 34, 37, 37, 42, 56, 60, 68, 72, 75, 86, 91, 103, 120, 121, 124, 140, 155, 156, 173, 187, 193, 196, 199, 240, 245], "q = (1, 0, 0)": [19, 19, 28, 28, 37, 40, 41, 46, 50, 55, 57, 80, 86, 112, 120, 120, 128, 131, 174, 176, 177, 183, 194, 196, 211, 232, 232], "q = (1/2, 1/2, 0)": [26, 32, 44, 51, 59, 62, 64, 69, 72, 76, 77, 91, 93, 103, 128, 130, 131, 139, 146, 161, 175, 191, 191, 196, 197, 236, 238], "q = (1, 0, 1/2)": [27, 30, 31, 34, 35, 36, 54, 62, 68, 71, 73, 74, 100, 112, 119, 122, 122, 137, 142, 164, 174, 189, 194, 195, 204, 242, 243], "q = (1/2, 1/2, 1/2)": [28, 34, 47, 48, 50, 56, 58, 60, 65, 66, 76, 85, 87, 96, 120, 124, 139, 148, 154, 170, 180, 194, 194, 198, 201, 228, 231]}, "dispersion_cm-1": {"(ζ, 0, 0)": {"ζ = 0": [0, 0, 0, 33, 39, 39, 41, 47, 50, 52, 57, 77, 90, 114, 114, 120, 121, 138, 153, 178, 179, 181, 194, 196, 199, 230, 234], "ζ = 1/2*": [12, 13, 22, 31, 37, 40, 41, 46, 51, 52, 57, 77, 91, 111, 120, 121, 122, 136, 163, 175, 179, 182, 194, 196, 206, 230, 233], "ζ = 1": [19, 19, 28, 28, 37, 40, 41, 46, 50, 55, 57, 80, 86, 112, 120, 120, 128, 131, 174, 176, 177, 183, 194, 196, 211, 232, 232]}, "(0, ζ, 0)": {"ζ = 0": [0, 0, 0, 33, 39, 39, 41, 47, 50, 52, 57, 77, 90, 114, 114, 120, 121, 138, 153, 178, 179, 181, 194, 196, 199, 230, 234], "ζ = 1/2*": [26, 32, 44, 52, 59, 61, 64, 69, 72, 76, 77, 91, 93, 103, 129, 129, 131, 140, 145, 162, 175, 191, 192, 196, 197, 236, 238], "ζ = 1": [19, 19, 28, 28, 37, 40, 41, 46, 50, 55, 57, 80, 86, 112, 120, 120, 128, 131, 174, 176, 177, 183, 194, 196, 211, 232, 232]}, "(0, 0, ζ)": {"ζ = 0": [0, 0, 0, 33, 39, 39, 41, 47, 50, 52, 57, 77, 90, 114, 114, 120, 121, 138, 153, 178, 179, 181, 194, 196, 199, 230, 234], "ζ = 1/4*": [18, 18, 31, 35, 37, 42, 43, 53, 59, 61, 67, 81, 93, 107, 119, 121, 124, 137, 149, 169, 176, 184, 194, 196, 200, 235, 240], "ζ = 1/2": [13, 24, 34, 37, 37, 42, 56, 60, 68, 72, 75, 86, 91, 103, 120, 121, 124, 140, 155, 156, 173, 187, 193, 196, 199, 240, 245]}}, "density_of_states": {"bin_width_cm-1": 20, "percent_of_modes": [2, 10, 11, 18, 7, 6, 11, 5, 8, 11, 4, 7, 0], "percent_imaginary": 0.9}, "mean_frequency_cm-1": null, "zero_point_energy_meV_per_atom": null, "vibrational_entropy_J_per_K_mol_atoms": null, "isochoric_heat_capacity_J_per_K_mol_atoms": null}, "ground_state": {"method": "r²SCAN+rVV10", "program": "our DFT code", "energy_above_hull_meV_per_atom": 63, "magnetic_order": "none"}, "notes_on_the_results": {"notes": ["It isn't settled whether any mode is imaginary. Although no mode is imaginary at the wavevectors that were calculated, the interpolation makes 0.9% of the modes between them imaginary, down to 19i cm⁻¹. Calculated directly at q = (1/4, 1/4, −1/4), where it gave 19i, the lowest mode is 21 cm⁻¹.", "The zone's boundary is listed only where a wave doubles the cell. The softest mode there has 44% of its kinetic energy on Se, 39% on In and 17% on Sn. Se moves furthest.", "The sums over the modes don't count as values, since they need every mode to be real, which is in doubt. With every imaginary mode, which is 0.9% of all, taken as a real one of the same size, the sums over the zone give a mean frequency of 114 cm⁻¹, a zero-point energy of 21.3 meV per atom, and at 298 K an entropy of 45.5 and a heat capacity of 24.1 J/(K·mol of atoms). The lowest gap in the spectrum runs from 211 to 228 cm⁻¹.", "It's calculated as a metal, without LO–TO splitting, so if the real crystal has a gap, the top of each band of modes may be too low.", "The dispersion's lines are in the reciprocal axes of the conventional cell, and run from Γ up to the wave that doubles the primitive cell. A point with * is interpolated, which is least sure for the lowest branches, and can make a real mode imaginary. On a superlattice under 10 Å across, a low mode with * can be off by half or more, as one was in our test of HfVGe. Here the interpolation may well make the lowest modes too soft.", "The remaining notes are on the crystal's structure and ground state.", "In r²SCAN+rVV10, a gap as narrow as this crystal's is often half the real one, or less."]}, "run_times": {"this_property": ["Our DFT code, r²SCAN+rVV10 single point, 139 runs: from 11 s (9 atoms, 256 k-points) to 4.3 min (18 atoms, 320 k-points) on 16 vCPUs, summing to 3.3 h.", "phonopy, phonon spectrum and thermal properties from given force constants (9 atoms): 2 s on 4 vCPUs (AMD EPYC).", "phonopy, phonon density of states from given force constants (9 atoms): 1 s on 4 vCPUs (AMD EPYC).", "phonopy, phonon dispersion from given force constants (9 atoms): 2 s on 4 vCPUs (AMD EPYC).", "Together these used 52 vCPU-hours."]}}